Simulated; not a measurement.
{"formula": "Li8SiO6", "space_group": "P6_3cm", "property": "spontaneous polarisation and its reversal", "method": {"name": "r²SCAN, by the Berry phase along a path from a relaxed non-polar structure, at 0 K", "program": "The DFT code, with our own scripts for that structure, the path, the branch and the barrier", "known_error": "No measurement tests this route's polarisation, but those of 22 ferroelectric phases were typically 28% from the measured ones in our tests."}, "notes": ["The polarisation by this route is the change from the reference, a non-polar structure halfway to the reversed crystal, on the one branch that the Berry phase follows over 6 points of a path from there to the crystal, which are interpolated and not relaxed. It is the charge that this route carries, and one that moves other atoms, or turns whole molecules, can give another size or the opposite sign.", "The reference was relaxed with its symmetry held, and is given with its own axes, origin and order of sites.", "The shifts of the crystal's sites run from the reference to the crystal, and are measured from the mean of the O atoms.", "The reference is the top of the path. Another route could be easier.", "The ideal field comes from the path's steepest slope of the energy against the polarisation, with the whole crystal turning over at once. Real crystals switch at far lower fields, by moving the walls between domains, if they don't break down first.", "Of five far references that were found, DFT was given only the two that a learned potential, PET-OMat, chose after relaxing each itself. No value here is the potential's.", "References were sought only in the crystal's primitive cell. An antipolar order that needs a larger cell wasn't tried, and could lie far lower, even below the crystal.", "The remaining notes are on the crystal's structure and ground state.", "The gap in r²SCAN is typically 20 to 30% too narrow, by our tests."], "caution": "Some of these results are doubtful; see the notes after them.", "structure": {"cell": {"a": 5.389, "c": 10.572}, "sites": [["Li", "4b", "1/3", "2/3", 0], ["Li", "6c", 0.3087, 0, 0.1416], ["Li", "6c", 0.3931, 0, 0.7822], ["Si", "2a", 0, 0, 0.4122], ["O", "2a", 0, 0, 0.2545], ["O", "4b", "1/3", "2/3", 0.1921], ["O", "6c", 0.2887, 0, 0.9587]], "relaxed_in": "r²SCAN", "starting_structure": "a measured one from the Crystallography Open Database"}, "values": {"spontaneous_polarisation_μC_per_cm2": null, "switching_barrier_upper_bound_meV_per_atom": 136, "polar_well_depth_upper_bound_meV_per_atom": 136, "ideal_switching_field_upper_bound_MV_per_cm": 354, "polarisation_by_this_route_μC_per_cm2": 14.5, "its_components_along_the_axes_μC_per_cm2": {"c": -14.5}, "quanta_between_branches_μC_per_cm2": {"c": 63.7}, "shifts_along_the_polarisation_Å": {"Li1": -0.41, "Li2": 0.08, "Li3": -0.11, "Si": 0.51, "O1": -0.46, "O2": 0.2, "O3": 0.02}, "reference_band_gap_eV": 4.58, "reference_energy_above_the_crystal_meV_per_atom": 136, "reference_structure": {"space_group": "P6_3/mcm", "cell": {"a": 5.54, "c": 9.89}, "sites": [["Li", "4c", "1/3", "2/3", 0.25], ["Li", "12k", 0.341, 0, 0.0614], ["Si", "2a", 0, 0, 0.25], ["O", "2b", 0, 0, 0], ["O", "4d", "1/3", "2/3", 0], ["O", "6g", 0.2878, 0, 0.25]]}}, "ground_state": {"method": "r²SCAN", "program": "dft", "energy_above_hull_meV_per_atom": 0, "magnetic_order": "none"}, "notes_on_the_results": {"notes": ["The polarisation is given as this route's and not as the crystal's, since the route breaks covalent bonds of O and Si, and so doesn't show that a field could reverse the crystal.", "The path has a gap at every point that was calculated.", "The search went on to far references, which take a large shear, or a shift of over 1.2 Å for some atom or 0.56 Å as a root mean square. Their paths' values are printed only for comparison, since a real crystal may well not switch by so long a route.", "A far one, in space group C2/c, lies 271 meV per atom above the crystal. Its unrelaxed path's barrier is 443 meV per atom, and it carries 17.3 μC/cm².", "A far one, in space group C2/c, lies 487 meV per atom above the crystal. Its unrelaxed path's barrier is 487 meV per atom, and it carries 78.2 μC/cm²."]}, "run_times": {"this_property": ["r²SCAN relaxation, 6 runs (30 atoms): from 4 s (48 k-points, 2 steps) to 18 s (42 k-points, 15 steps) on 16 vCPUs (AMD EPYC), summing to 59 s.", "r²SCAN single point (30 atoms, 196 k-points): 19 s on 4 vCPUs (AMD EPYC).", "r²SCAN single point, 2 runs (30 atoms): 10 s (144 k-points) and 11 s (192 k-points) on 16 vCPUs (AMD EPYC).", "r²SCAN single point with band energies, 4 runs (30 atoms): from 7 s (48 k-points, bands at 48 k-points) to 15 s (96 k-points, bands at 144 k-points) on 16 vCPUs (AMD EPYC), summing to 38 s.", "r²SCAN single point with band energies, 2 runs (30 atoms): 8 s (48 k-points, bands at 3 k-points) and 14 s (42 k-points, bands at 5 k-points) on 4 vCPUs (AMD EPYC).", "r²SCAN single point with Berry-phase polarisation, 13 runs (30 atoms): from 10 s (75 k-points) to 24 s (196 k-points) on 4 vCPUs (AMD EPYC), summing to 3.6 min.", "r²SCAN single point with Berry-phase polarisation, 14 runs (30 atoms): from 9 s (75 k-points) to 19 s (196 k-points) on 16 vCPUs (AMD EPYC), summing to 3.3 min.", "The learned potential PET-OMat, screening of polarisation-switching paths (30 atoms, 5 paths): 86 s on 4 vCPUs (AMD EPYC).", "Together these used 1.8 vCPU-hours."]}}